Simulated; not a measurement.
{"formula": "Au2BiSb3", "space_group": "R-3", "property": "relaxed structure and formation energy", "method": {"name": "r²SCAN+rVV10", "program": "dft", "known_error": "On compounds with a large volume per atom in our tests, it missed measured formation enthalpies by 0.06 eV per atom and volumes by 1.7% on average. Its competing phases and elements may have used any of our builds. Put on one zero, their energies agreed within 0.13 meV per atom in nine of ten, but about one magnetic run in fifty ended in another state."}, "notes": ["A learned potential took the relaxation's first steps, and DFT finished it. No distortion of lower symmetry was looked for, except any that an order of spins or orbitals brings, so the crystal may be unstable against one.", "The hull is built from a list of measured and predicted phases of these elements, in the same method. Most of those were relaxed by a learned potential and then loosely by DFT, which in a few left the potential's cell as it was.", "In our tests the cohesive energies of 22 transition metals missed by 0.4 eV per atom on average, and a compound carries its elements' errors in proportion.", "Without spin–orbit coupling, which lowers free atoms of Tl, Pb, Bi and Po, the cohesive energy is too high.", "The states at the Fermi level are averaged over about 0.1 eV.", "A label such as Au1 counts that element's sites, in the structure's order.", "The formation energy is relative to fcc Au, rhombohedral Bi and rhombohedral Sb.", "Our list of phases has no other structure of this formula, so none was compared."], "values": {"formation_energy_eV_per_atom": -0.035, "energy_above_hull_meV_per_atom": 9, "cohesive_energy_eV_per_atom": 3.13, "band_gap_eV": 0.0, "states_at_fermi_level_per_eV_per_atom": 0.39, "unenhanced_sommerfeld_coefficient_mJ_per_K2_per_mol_of_atoms": 0.93, "density_g_per_cm3": 10.42, "volume_Å3_per_atom": 25.72, "magnetic_order": "none", "formation_energy_with_spin_orbit_eV_per_atom": -0.038, "band_gap_with_spin_orbit_eV": 0.0, "states_at_fermi_level_with_spin_orbit_per_eV_per_atom": 0.44, "dimensions_of_bonding": 3, "is_polar": false, "nearest_neighbours_Å": {"Au–Sb": 2.79, "Au–Bi": 2.82}, "neighbours": {"Au1": "6 Sb at 2.81 Å [octahedron, angles 83 to 97°]", "Au2": "4 Sb at 2.79 Å and 2 Bi at 2.82 Å", "Bi": "3 Au at 2.82 Å and 1 Bi at 3.00 Å", "Sb": "3 Au (2 at 2.79 and 1 at 2.81 Å) and 1 Sb at 2.90 Å"}, "shortest_distances_of_other_pairs_Å": {"Bi–Sb": 3.71}, "lowest_mixture_of_other_formulas": [{"formula": "AuSb2", "space_group": "Pa-3", "share_of_atoms": 0.5, "formation_energy_eV_per_atom": -0.055, "structure_is_from": "the Materials Project"}, {"formula": "AuBiSb", "space_group": "P2_13", "share_of_atoms": 0.5, "formation_energy_eV_per_atom": -0.033, "structure_is_from": "Alexandria"}], "energy_above_that_mixture_meV_per_atom": 9}, "structure": {"cell": {"a": 9.662, "c": 11.452}, "sites": [["Au", "3a", 0, 0, 0], ["Au", "9e", 0.5, 0, 0], ["Bi", "6c", 0, 0, 0.3689], ["Sb", "18f", 0.0034, 0.2527, 0.8759]], "relaxed_in": "r²SCAN+rVV10", "before_relaxation": {"source": "a calculated one, made by putting other elements into a structure from the Materials Project or the Crystallography Open Database and relaxing it with the learned potential PET-OMat", "space_group": "R-3", "cell": {"a": 9.837, "c": 11.411}, "sites": [["Au", "3a", 0, 0, 0], ["Au", "9e", 0.5, 0, 0], ["Bi", "6c", 0, 0, 0.366], ["Sb", "18f", 0.0025, 0.2522, 0.8777]]}}, "notes_on_the_results": {"notes": ["The values with spin–orbit coupling rest on a further run, with no atom moved. All the others leave it out. The coupling's change in the states at the Fermi level is only rough, above all near a band's edge, since its tetrahedra aren't corrected for the bands' curvature.", "No lower state came from starting with parallel spins."]}, "run_times": {"relaxation_and_ground_state": ["The learned potential PET-MAD, first guess at the structure, which DFT may not use (12 atoms): 13 s on 4 vCPUs (Intel Xeon).", "r²SCAN+rVV10 single point, 5 runs (12 atoms): from 12 s (32 k-points, spin-polarised) to 30 s (275 k-points) on 4 vCPUs (Intel Xeon), summing to 96 s.", "r²SCAN+rVV10 relaxation (12 atoms, 128 k-points, 5 steps): 24 s on 4 vCPUs (Intel Xeon 6975P-C).", "r²SCAN+rVV10 single point with band energies (12 atoms, 160 k-points, bands at 136 k-points): 3 s on one H100 GPU.", "r²SCAN+rVV10 single point with density of states (12 atoms, 54 k-points, 432-point k-mesh for the density of states): 21 s on 4 vCPUs (Intel Xeon 6975P-C).", "r²SCAN+rVV10+SOC single point with density of states (12 atoms, 54 k-points, 432-point k-mesh for the density of states): 33 s on 16 vCPUs (Intel Xeon).", "Together these used 19 vCPU-minutes and 3 s of an H100."]}}